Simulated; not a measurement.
{"title": "A matched pair for the selective deposition of Ru: Ru(acac)₃, with no inhibitor, on Ru(0001) and on Ta₂O₅", "precursor": "Ru(acac)₃ [tris(acetylacetonato)ruthenium]", "co-reactant": "H₂ [hydrogen]", "series": ["Selective deposition: each precursor, with no inhibitor, on two surfaces. The first is bare Ru(0001), and the second is amorphous Ta₂O₅ with 4.7 OH per nm²", "Selective deposition: Ru(acac)₃ [tris(acetylacetonato)ruthenium], with no inhibitor, on two surfaces. The first is bare Ru(0001), and the second is each member in turn"], "method": "Plane-wave PAW DFT, on periodic slabs. Learned potentials quenched any glass and proposed the poses and paths, and r²SCAN+rVV10 refined the lowest, so it gives the structures, bond lengths and charges. The other functionals' energies are single points on those structures, with hybrids only where the slab has a gap. A lower pose or path may exist, and only a few sorts of first reaction were searched.", "known_errors": "Such calculations failed our test of whether they predict a measured selectivity. A kinetic rule, which we fixed beforehand, turned their energies into a call of growth on one surface, on the other, or with no selectivity. It was right for 22 of 50 published cases (44%), where always saying “no selectivity” is right for 25. Of the 25 selective cases it got 6 and had 3 backwards, and it called 9 of the other 25 selective. Where all the functionals agreed it was right for 19 of 38. On 24 further cases it got 11, as does that same guess. This tests the slabs, the energies and that rule together, and says nothing of any one energy's accuracy. The simpler comparisons of rates that are given here weren't tested themselves, and neither they nor the methods' agreement should be read as a forecast of whether or where a film grows. Each surface is one small, ideal patch, which is taken to stay as it is. A rate is that of the most reactive site that was found, however scarce, so a face with few such sites can seem as reactive as one with many. Steps, grain boundaries, dirt, later reactions, the precursor's decomposition in the gas and the growth of nuclei are left out, so a ratio of first steps' rates isn't a film's selectivity. This method's transition states missed our check against measurements: r²SCAN+rVV10 put 18 of 19, mostly of small molecules on silicon and metals, lower against the gas than experiments do, and was off by 0.38 eV on average (76% of their mean size, or 3.7 decades in a rate at 250 °C), and rev-vdW-DF2 by 0.30 eV (59%). A second check judged r²SCAN+rVV10's mean errors by pass marks that we fixed beforehand. Its measurements are mostly of small molecules, and its desorptions mostly of weakly bound ones, near 200 K. The 55 free-energy barriers to desorption from metals were 22% off, mostly too high, which passes, but is no better than guessing one value for all (rev-vdW-DF2 was 30% off, mostly too low, and misses). Without Au and Ag r²SCAN+rVV10's error is 32%, which would miss. The 31 on bare oxides and graphite were 18% off, which passes (rev-vdW-DF2 was 29% off, and misses). The 20 prefactors of desorption were 1.5 decades off, mostly too high, which only just passes, but is no better than guessing one value for all. The 16 free-energy barriers to a first reaction on metals were 26% off, mostly too low, which misses (rev-vdW-DF2 was 26% off, mostly too low, and misses). The 14 free-energy barriers to a layer's decomposition on metals were 51% off, mostly too high, which misses, and is no better than guessing one value for all (rev-vdW-DF2 was 50% off, and misses). The worst was four times too high, in a perfect layer that left its fragments no free site, and 3 more layers gave no value. The 10 chances that a precursor reacts at a collision were 4.2 decades off, too high in 8, which misses, and is no better than guessing one value for all (rev-vdW-DF2 was 4.0 decades off, too high in 8, and misses). About half of those references are our estimates from the dose that saturates a face, whereas the calculation is for its best site. The 12 chances that H₂ or CH₄ reacts at a collision with a metal were 1.6 decades off, too high in 12, which passes (rev-vdW-DF2 was 1.0 decades off, too high in 10, and passes). The 43 full layers' densities were 27% off, which misses. On metals the outcome was right for 42 of 43 molecules that react on heating, and 18 of 27 that leave whole, which misses. Another 5 of its slowest cases hadn't ended. No rate was checked for a precursor of Mo, Ru or Hf, on a native oxide, or for any precursor on a layer. The Ta₂O₅ slab isn't in its lowest form. The values here count from the slab as it was prepared, unless they say otherwise.", "definitions": "Energies are electronic ones, in eV, with no zero-point term. A binding energy, a top and a reaction energy count from the surface and the molecule apart, and are negative where they lie lower. A reaction's top is its highest saddle, or what stands in for one, and its products may lie higher still. Its barrier is that top above the whole molecule's bound state, as it's given. No barrier was searched between that state and the gas or a path's start, so the desorption barrier is taken as the binding's size. A reaction's values are those of the site where its path was followed, and its product may lie lower at another. A table of the fastest reaction's rates takes each method's own fastest at each temperature. A star marks what is bound to the surface, and ·H a molecule or ligand that has taken up a hydrogen.", "rates": {"about": "Rates are by transition-state theory, from each named method's energies on r²SCAN+rVV10's structures, with a value for each temperature. The spread is the range of the methods' logarithms. rev-vdW-DF2 and optB88-vdW are close kin, so their agreement shows little. Gases are ideal, with their translation, rigid rotation, symmetry number and spin. Calculated vibrations are r²SCAN+rVV10's harmonic ones, of the whole molecule and of the surface's light atoms that it engages. A small imaginary one counts as real, and any under 50 cm⁻¹ is raised to that. Estimated vibrations come from a rule of ours, which turns a gas's rigid motions into soft vibrations and is fitted to calculated ones, so their prefactors are only typical ones. On 919 calculated states, most of them outside that fit, it misses the free energy's thermal part by 12% on average (about 13-fold in a rate at 280 °C), and by far more with bulky ligands, so it's shifted to match a like calculated state where there is one. Every site is taken to cover 0.2 nm², to match the calculated one, to ignore its neighbours and to trap each molecule that strikes it while it's empty. Desorption follows from that by detailed balance. “At once” marks a constant over kT/h, about 10¹³ s⁻¹, where this theory fails and no spread is given. A reaction's rate is how fast an unreacted site is converted for good, if that were its only reaction. A product can fall back until its by-product leaves, or until a further step uses it up, which is assumed to take a second. Only the time that a site spends unreacted is counted, so a rate can exceed that step's. An H atom that splits off an arriving molecule on a metal is assumed not to return. The rate includes the wait for a molecule, so it can't exceed the collisions, and methods that all reach that limit may still differ on the barrier. Tunnelling, other conformers and a weakly bound molecule's free gliding are left out, so the spread isn't the whole error. These are single steps on an ideal face, and not rates of growth.", "celsius": [150, 250, 350], "pressures_Pa": {"precursor": 10, "co-reactant": 100}}, "surfaces": {"Ru(0001)": {"is": "bare Ru(0001)", "work_function_eV": {"r²SCAN+rVV10": 5.14}}, "Ta₂O₅": {"is": "amorphous Ta₂O₅ with 4.7 OH per nm²", "note": "This is one patch of 1.3 nm² of one glass, whose sites differ from each other and from other patches'.", "slab's_band_edges_from_the_vacuum_eV": {"r²SCAN+rVV10": {"highest_filled": -6.63, "lowest_empty": -2.87}, "HSE06-D3(BJ)": {"highest_filled": -7.41, "lowest_empty": -2.54}}}}, "precursor_on_the_clean_surfaces": {"Ru(0001)": {"cell": "1.57 nm², 100 atoms before the gas, 3×3 k-points and 540 eV", "doubts": ["Some of these results are doubtful; see the notes after them."], "whole_molecule": {"held_by": "3 bonds between its Ru and the face's Ru, 5 bonds between its O and the face's Ru and 4 bonds between its C and the face's Ru", "shortest_distances_Å": {"its Ru to the face's Ru": 2.56, "its O to the face's Ru": 2.08, "its C to the face's Ru": 2.2}, "its_most_stretched_bond": "Ru–O, by 118%", "bader_charge_of_the_bound_molecule_e": -1.38, "binding_energy_eV": {"r²SCAN+rVV10": -4.89, "rev-vdW-DF2": -4.02, "optB88-vdW": -3.92, "spread": "0.97 eV (20%)"}, "vibrations": "calculated", "desorption": {"log10_prefactor_per_second_at_250_C": 22.9, "log10_rate_constant_per_second": {"r²SCAN+rVV10": [-36.3, -24.9, -17.3], "rev-vdW-DF2": [-26.0, -16.6, -10.3], "optB88-vdW": [-24.7, -15.5, -9.4], "spread": [11.6, 9.4, 7.9]}}}, "fastest_reaction_by_r²SCAN+rVV10_at_250_C": {"equation": "Ru(acac)₃ → C₁₅H₂₀O₆Ru* + H*, by C–H scission", "doubts": ["Some of these results are doubtful; see the notes after them."], "sort": "scission of one of its C–H bonds", "lengths_at_its_top_Å": {"C–H, parting": 1.4}, "bader_charge_of_the_gas's_atoms_at_its_end_e": -1.54, "vibrations": "calculated", "log10_prefactor_per_second_at_250_C": 12.4, "notes_on_the_results": {"doubts": ["By r²SCAN+rVV10 at 250 °C its H could return within a second, so its rate holds only if that H is carried off.", "Its reaction energy is that of a lower form of the product, to which no way was calculated."]}}, "other_reactions": [{"equation": "Ru(acac)₃ → Ru(acac)₂* + acac*", "doubts": ["Some of these results are doubtful; see the notes after them."], "notes_on_the_results": {"doubts": ["At 250 °C its product mostly falls back.", "Its saddle is that of one stage of the reaction, and wasn't joined to the reactants and the product, so a higher one may lie on the way.", "On its path the molecule comes near its periodic image, so the values include that contact."]}}], "notes_on_the_results": {"doubts": ["The bound molecule comes within 2.9 Å of its periodic image, so its energy includes that contact.", "The bound molecule has a bond far longer than in the gas (Ru–O, by 118%), so it's only loosely called whole. Its binding, and the barriers that count from it, are those of a molecule that has already opened or partly come apart."]}}, "Ta₂O₅": {"cell": "1.27 nm², 102 atoms before the gas, 1×1 k-points and 540 eV", "doubts": ["Some of these results are doubtful; see the notes after them."], "whole_molecule": {"held_by": "3 hydrogen bonds between its O and the face's H", "shortest_distances_Å": {"its O to the face's H": 1.71}, "its_most_stretched_bond": "Ru–O, by 3%", "bader_charge_of_the_bound_molecule_e": 0.08, "binding_energy_eV": {"r²SCAN+rVV10": -1.92, "rev-vdW-DF2": -1.67, "optB88-vdW": -2.13, "HSE06-D3(BJ)": -2.1, "spread": "0.46 eV (24%)"}, "vibrations": "calculated", "desorption": {"log10_prefactor_per_second_at_250_C": 21.7, "log10_rate_constant_per_second": {"r²SCAN+rVV10": [-0.1, 4.1, 6.9], "rev-vdW-DF2": [2.9, 6.5, 8.9], "optB88-vdW": [-2.5, 2.1, 5.2], "HSE06-D3(BJ)": [-2.2, 5.4]}}}, "fastest_reaction_by_r²SCAN+rVV10_at_250_C": {"equation": "O–H* + Ru(acac)₃ → O–Ru(acac)₂* + Hacac", "doubts": ["Its top is the highest structure on the lowest way through all that DFT's search calculated, and may be no true saddle.", "Some of these results are doubtful; see the notes after them."], "sort": "exchange of its acac with the face's O–H", "lengths_at_its_top_Å": {"O–H, parting": 1.62, "H–O, forming": 1.0, "Ru–O, forming": 2.44}, "reaction_energy_with_the_by_product_in_the_gas_eV": {"r²SCAN+rVV10": 0.27, "rev-vdW-DF2": 0.32, "optB88-vdW": 0.12, "HSE06-D3(BJ)": -0.04, "spread": "0.36 eV (133%)"}, "the_same_with_the_product_settled_to_a_lower_form_which_the_rates_do_not_use_eV": {"r²SCAN+rVV10": 0.13, "rev-vdW-DF2": 0.19, "optB88-vdW": -0.12, "HSE06-D3(BJ)": -0.34, "spread": "0.53 eV (408%)"}, "desorption_barrier_of_the_by_product_eV": {"r²SCAN+rVV10": 1.83, "rev-vdW-DF2": 1.63, "optB88-vdW": 1.9, "HSE06-D3(BJ)": 1.8, "spread": "0.27 eV (15%)"}, "vibrations": "calculated", "log10_prefactor_per_second_at_250_C": 13.6, "notes_on_the_results": {"doubts": ["An approximate top stands in for its transition state, so its rate is rough.", "A stretch of that way, between two like minima, has no located saddle, and a higher one may lie there.", "On its path the molecule comes near its periodic image, so the values include that contact."]}}, "other_reactions": [{"equation": "Ru(acac)₃ → Ru(acac)₂* + acac*", "doubts": ["Some of these results are doubtful; see the notes after them."], "notes_on_the_results": {"doubts": ["At 250 °C its product mostly falls back.", "Another proposed path, which might be lower, came to nothing in DFT.", "Its saddle is very loose, or another motion's.", "On its path the molecule comes near its periodic image, so the values include that contact.", "Its reaction energy is that of a lower form of the product, to which no way was calculated."]}}], "notes_on_the_results": {"doubts": ["The bound molecule comes within 2.8 Å of its periodic image, so its energy includes that contact.", "D3's coefficients for Ru switch near these structures, by a step of about 0.10 eV for each such atom, so HSE06-D3(BJ)'s values are less sure."]}}}, "co_reactant_on_the_clean_surface": {"Ru(0001)": {"cell": "1.01 nm², 64 atoms before the gas, 3×3 k-points and 510 eV", "doubts": ["Some of these results are doubtful; see the notes after them."], "whole_molecule": {"held_by": "2 bonds between its H and the face's Ru", "shortest_distances_Å": {"its H to the face's Ru": 1.7}, "its_most_stretched_bond": "H–H, by 28%", "bader_charge_of_the_bound_molecule_e": -0.07, "binding_energy_eV": {"r²SCAN+rVV10": -0.68, "rev-vdW-DF2": -0.51, "optB88-vdW": -0.43, "spread": "0.25 eV (37%)"}, "vibrations": "calculated", "desorption": {"log10_prefactor_per_second_at_250_C": 14.7, "log10_rate_constant_per_second": {"r²SCAN+rVV10": [7.1, 8.5, 9.5], "rev-vdW-DF2": [9.1, 10.2, 10.9], "optB88-vdW": [10.1, 11.0, 11.6], "spread": [3.0, 2.5, 2.1]}}}, "fastest_reaction_by_r²SCAN+rVV10_at_250_C": {"equation": "H₂ → H* + H*", "doubts": ["Some of these results are doubtful; see the notes after them."], "sort": "scission of its H–H bond", "lengths_at_its_top_Å": {"H–H, parting": 1.17}, "bader_charge_of_the_gas's_atoms_at_its_end_e": -0.56, "barrier_eV": {"r²SCAN+rVV10": 0.02, "rev-vdW-DF2": 0.03, "optB88-vdW": 0.04, "spread": "0.02 eV"}, "top_eV": {"r²SCAN+rVV10": -0.66, "rev-vdW-DF2": -0.48, "optB88-vdW": -0.38, "spread": "0.28 eV (42%)"}, "reaction_energy_eV": {"r²SCAN+rVV10": -1.38, "rev-vdW-DF2": -1.17, "optB88-vdW": -1.04, "spread": "0.34 eV (25%)"}, "vibrations": "calculated", "notes_on_the_results": {"doubts": ["By r²SCAN+rVV10 at 250 °C its H could return within a second, so its rate holds only if that H is carried off."]}}, "log10_rate_of_the_fastest_reaction_per_site_per_second": {"r²SCAN+rVV10": [6.3, 6.2, 6.2], "rev-vdW-DF2": [6.3, 6.2, 6.2], "optB88-vdW": [6.3, 6.2, 6.2], "spread": [0.0, 0.0, 0.0]}, "notes_on_the_results": {"doubts": ["The bound molecule has a bond far longer than in the gas (H–H, by 28%), so it's only loosely called whole."]}}}, "co_reactant_on_what_the_precursor_leaves_at_250_C": {"Ta₂O₅": {"the_fragment": "It's the product of O–H* + Ru(acac)₃ → O–Ru(acac)₂* + Hacac. The fragment is taken as given. By r²SCAN+rVV10 at 250 °C and 10 Pa it forms at 10^-1.6 s⁻¹ for each site. That first reaction has doubts of its own. An atom that is called the face's may be the fragment's.", "cell": "1.27 nm², 130 atoms before the gas, 1×1 k-points and 540 eV", "doubts": ["Some of these results are doubtful; see the notes after them."], "whole_molecule": {"held_by": "2 bonds between its H and the face's Ru", "shortest_distances_Å": {"its H to the face's Ru": 1.72}, "its_most_stretched_bond": "H–H, by 14%", "bader_charge_of_the_bound_molecule_e": 0.03, "binding_energy_eV": {"r²SCAN+rVV10": -0.91, "rev-vdW-DF2": -0.81, "optB88-vdW": -0.77, "HSE06-D3(BJ)": -0.77, "spread": "0.14 eV (15%)"}, "vibrations": "calculated", "desorption": {"log10_prefactor_per_second_at_250_C": 15.4, "log10_rate_constant_per_second": {"r²SCAN+rVV10": [6.0, 7.8, 9.1], "rev-vdW-DF2": [7.3, 8.8, 9.9], "optB88-vdW": [7.7, 9.2, 10.2], "HSE06-D3(BJ)": [7.7, 9.1, 10.2], "spread": [1.7, 1.4, 1.1]}}}, "fastest_reaction_by_r²SCAN+rVV10_at_250_C": {"equation": "Ru(acac)₂* + H₂ → RuH(acac)* + Hacac", "doubts": ["Some of these results are doubtful; see the notes after them."], "sort": "transfer of its hydrogen to the fragment's acac", "lengths_at_its_top_Å": {"H–H, parting": 1.22, "H–O, forming": 1.21, "Ru–H, forming": 1.67}, "reaction_energy_with_the_by_product_in_the_gas_eV": {"r²SCAN+rVV10": 0.91, "rev-vdW-DF2": 0.93, "optB88-vdW": 1.19, "HSE06-D3(BJ)": 0.93, "spread": "0.28 eV (31%)"}, "desorption_barrier_of_the_by_product_eV": {"r²SCAN+rVV10": 1.0, "rev-vdW-DF2": 0.87, "optB88-vdW": 1.05, "HSE06-D3(BJ)": 0.93, "spread": "0.18 eV (18%)"}, "vibrations": "calculated", "log10_prefactor_per_second_at_250_C": 12.1, "notes_on_the_results": {"doubts": ["Another proposed path, which might be lower, came to nothing in DFT."]}}, "notes_on_the_results": {"doubts": ["D3's coefficients for Ru switch near these structures, by a step of about 0.09 eV for each such atom, so HSE06-D3(BJ)'s values are less sure."]}}}, "comparison": {"about": "These are calculated steps on ideal slabs, and no forecast of whether or where a film grows, even where the methods agree. A rule that we built on such steps called 22 of 50 published cases of selective deposition rightly (44%), where always saying “no selectivity” gets 25. What follows comes from the same states as the rates above. The precursor's uptake is how often an empty site gains it for at least a second. Where the bound molecule stays that long, every collision is assumed to count, less any that a calculated saddle before that state turns back. Otherwise it's the collisions times the chance of its likeliest reaction that leaves its central atom there. It has a range where a product can fall back or carry that atom off, or where the whole molecule, if it ignored its neighbours, would fill most sites but leaves within a second, as the further step that uses that state up takes a second or no time. Where r²SCAN+rVV10 has a by-product leave within that second, its calculated exit is the further step, and gives no range.", "log10_of_the_precursor's_uptake_on_Ru(0001)_over_that_on_Ta₂O₅": {"r²SCAN+rVV10": [0.0, 5.4, 5.5], "rev-vdW-DF2": ["0.0 to 7.7", 7.8, 7.8], "optB88-vdW": [0.0, "0.0 to 3.7", 3.8], "spread": [7.7, 7.8, 4.0]}, "at_250_C": "By r²SCAN+rVV10, on Ru(0001) the precursor binds by 4.9 eV and stays, and is assumed to be taken up at every collision, which is an upper limit, as any barrier on its way in is left out. On Ru(0001) its bound state already has a bond far longer than in the gas, and so is partly reacted. On Ta₂O₅ the precursor is taken up by reacting (O–H* + Ru(acac)₃ → O–Ru(acac)₂* + Hacac), at very roughly 10^-1 s⁻¹. On Ta₂O₅ the top is approximate, so the rate is rough. On Ta₂O₅ part of that reaction's way has no calculated top, so the rate may be too high. Its calculated uptake is at least tenfold faster on Ru(0001) by r²SCAN+rVV10 and rev-vdW-DF2, but left undecided between the two by optB88-vdW. It's over 1 s⁻¹ on both by optB88-vdW."}}